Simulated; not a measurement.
{"material": "amorphous Ta₃₉Zr₃₁Hf₃₀ oxide", "family": "amorphous high-κ oxides", "design": {"base": "Ta", "second": "Zr", "second_percent": 31, "third": "Hf", "third_percent": 30, "fourth": null, "fourth_percent": 0, "nitrogen": 0}, "nominal_atomic_percent": {"Hf": 9.39, "O": 68.7, "Ta": 12.21, "Zr": 9.7}, "method": "One cell of this glass, which learned potentials quenched from the melt and DFT then relaxed. One cell's values scatter about the glass's. Springs kept the hot anions from pairing. So fast a quench leaves more disorder than a real glass has, and the composition may really crystallise or unmix. VASP then calculated the cells in r²SCAN+rVV10 at one k-point, without spin. A cell counts as relaxed if no force is over 0.15 eV/Å. A learned potential proposes how the ions follow a strain or a field, and directions in which it slides are pinned. That can leave one cell's modulus a fifth too high. The moduli are Voigt's averages, an upper bound. Neighbours are counted within 1.32 times the cation's usual distance to its three nearest anions, and their means are over the cations. The mean bond length averages each kind of bond's median. The formation energy is from the elements' crystals and molecules, whose runs had their own cutoff and k-meshes, with no correction. The electrons' responses are plain r²SCAN's. The spectrum is of independent electrons on a finer mesh, with the empty bands raised by HSE06's shift. Tauc's line is fitted where α is 30,000 to 200,000 per cm, and no gap is given where it ends well below the cells' lowest transitions. The index is at 633 nm, from ε∞ in a finite field, with that spectrum's dispersion.", "check_against_measurements": {"summary": "Against measurements on dense films and bulk glasses of oxides and oxynitrides, this method's mean error, and its root-mean-square error in a change, were: density 1% low and 5% (45 cases); Young's modulus 18% low and 21% (29 cases); index 1% high and 3% (34 cases); dielectric constant κ 3% low and 37% (76 cases); Tauc gap 13% low and 23% (31 cases, and 1 with no value). Over amorphous materials of all sorts, they were 1% high and 2% for 50 bond lengths, and 1% high and 13% for 53 coordination numbers. No formation energy or thermal conductivity was compared.", "properties": {"density": {"bar": "met", "least_change_taken_as_resolved": "12%"}, "Young's modulus": {"bar": "missed, with an error in a change of 21% (23% among films), against a bar of 11% and 64% for predicting no change", "least_change_taken_as_resolved": "26%"}, "refractive index": {"bar": "missed, with an error in a change of 4.1% among films, against a bar of 3.5% and 19% for predicting no change", "least_change_taken_as_resolved": "7%"}, "dielectric constant κ": {"bar": "missed, with an error in a change of 37% (45% among films), against a bar of 15% and 90% for predicting no change", "least_change_taken_as_resolved": "57%"}, "Tauc gap": {"bar": "missed, with an error in a change of 23%, against a bar of 9% and 39% for predicting no change", "least_change_taken_as_resolved": "26%"}, "mean bond length": {"bar": "missed, with an error in a change of 2.7% among films, against a bar of 2% and 22% for predicting no change", "least_change_taken_as_resolved": "4%"}, "mean coordination number": {"bar": "missed, with an error in a change of 13% (15% among films), against a bar of 10% and 69% for predicting no change", "least_change_taken_as_resolved": "17%"}}}, "known_limit": "In the comparison with measurements, five of nine films with much La or Zr had a calculated κ of 1.6 to 1.8 times the measured one, though two of LaLuO₃ had a third too little. So a rise in κ that comes from adding either may not be real.", "atoms_in_the_cell": {"Hf": 10, "O": 68, "Ta": 12, "Zr": 9}, "density_g_per_cm3": 7.596, "youngs_modulus_gpa": 120.557, "mean_coordination": 6.129, "mean_bond_length_angstrom": 2.075, "formation_energy_ev_per_atom": -3.412, "static_dielectric_constant": 19.19, "refractive_index": 2.12, "tauc_gap_ev": 4.91, "bulk_modulus_gpa": 96.267, "shear_modulus_gpa": 46.681, "electronic_dielectric_constant": 4.335, "hse06_gap_between_levels_at_gamma_ev": 4.919, "failures": [], "structure_from_the_learned_potential": {"cubic_cell_side_angstrom": 10.94, "positions_angstrom": {"Hf": [[0.316, 3.355, 5.952], [8.461, 5.404, 6.664], [1.145, 2.684, 10.914], [3.603, 0.667, 1.867], [0.024, 9.195, 3.009], [5.812, 3.331, 6.7], [9.575, 1.161, 3.467], [3.05, 5.986, 6.191], [1.71, 10.698, 9.511], [5.144, 0.748, 4.848]], "O": [[3.639, 6.845, 4.361], [2.317, 1.784, 9.344], [4.732, 4.277, 3.444], [8.632, 5.485, 2.837], [7.804, 0.277, 3.114], [1.324, 8.391, 4.522], [8.311, 1.136, 8.881], [8.751, 10.02, 6.886], [2.278, 10.061, 2.71], [6.585, 3.928, 1.4], [4.715, 7.269, 9.068], [1.024, 5.904, 6.301], [8.03, 3.622, 10.013], [6.975, 4.939, 5.442], [2.185, 4.059, 4.839], [0.29, 0.918, 10.837], [0.391, 9.217, 6.726], [6.755, 8.784, 1.594], [5.896, 8.322, 6.983], [2.795, 5.036, 2.085], [1.27, 1.319, 6.193], [0.685, 9.316, 10.721], [10.745, 6.077, 10.433], [8.023, 6.336, 0.239], [3.273, 7.963, 6.685], [3.921, 8.274, 2.298], [9.454, 8.77, 1.614], [0.044, 2.662, 3.962], [7.704, 3.591, 7.443], [6.358, 6.253, 2.991], [5.483, 10.155, 8.834], [7.168, 8.51, 4.245], [10.938, 0.1, 8.501], [5.28, 4.53, 9.557], [5.393, 0.734, 0.617], [7.883, 0.135, 0.271], [3.591, 1.731, 3.698], [2.903, 10.746, 0.264], [2.061, 4.55, 10.347], [6.532, 10.717, 5.798], [1.054, 7.808, 1.838], [2.786, 6.811, 0.219], [9.843, 1.938, 6.708], [2.577, 2.427, 1.555], [6.225, 2.516, 4.835], [10.353, 10.72, 4.676], [4.181, 1.928, 6.323], [2.653, 5.924, 8.318], [8.997, 8.803, 9.774], [9.801, 7.925, 4.013], [1.735, 3.51, 7.458], [8.556, 2.957, 3.142], [0.085, 3.859, 1.385], [0.428, 5.706, 3.078], [8.656, 7.389, 6.236], [5.182, 6.042, 0.493], [2.952, 10.776, 7.799], [10.412, 0.088, 2.083], [5.175, 10.84, 2.966], [4.487, 4.752, 6.681], [7.91, 6.088, 8.568], [5.667, 2.128, 8.4], [10.093, 4.333, 7.484], [9.838, 4.706, 5.1], [10.434, 6.838, 8.099], [2.889, 8.931, 9.505], [10.719, 3.292, 9.526], [3.863, 10.054, 5.109]], "Ta": [[10.373, 10.876, 6.722], [3.867, 5.779, 9.836], [10.125, 4.339, 3.156], [7.303, 8.993, 6.032], [9.175, 6.989, 9.642], [4.221, 8.855, 8.099], [3.038, 3.521, 3.292], [2.639, 1.711, 7.386], [6.806, 4.874, 10.811], [9.057, 2.798, 8.584], [3.107, 8.739, 4.096], [6.722, 10.601, 1.735]], "Zr": [[2.461, 8.75, 0.723], [9.836, 10.264, 0.103], [0.746, 5.16, 8.625], [6.359, 0.783, 9.573], [10.763, 7.548, 5.945], [6.899, 4.206, 3.514], [8.077, 7.547, 2.713], [1.097, 5.819, 1.143], [4.506, 6.3, 2.39]]}}, "structure_relaxed_by_dft": {"cubic_cell_side_angstrom": 10.864, "positions_angstrom": {"Hf": [[0.321, 3.358, 5.915], [8.39, 5.358, 6.67], [1.2, 2.675, 10.827], [3.505, 0.597, 1.927], [0.028, 9.174, 2.97], [5.794, 3.3, 6.649], [9.482, 1.166, 3.471], [2.988, 5.842, 6.127], [1.705, 10.611, 9.426], [5.206, 0.731, 4.783]], "O": [[3.628, 6.677, 4.336], [2.349, 1.77, 9.279], [4.719, 4.233, 3.4], [8.581, 5.473, 2.822], [7.69, 0.305, 3.18], [1.273, 8.284, 4.472], [8.243, 1.064, 8.825], [8.737, 9.9, 6.784], [2.197, 9.999, 2.731], [6.566, 3.916, 1.369], [4.659, 7.231, 8.916], [0.952, 5.809, 6.261], [8.032, 3.559, 9.965], [6.898, 4.913, 5.451], [2.212, 4.052, 4.856], [0.336, 0.927, 10.78], [0.452, 9.129, 6.713], [6.667, 8.705, 1.514], [5.768, 8.234, 6.848], [2.795, 4.974, 2.047], [1.294, 1.313, 6.174], [0.663, 9.254, 10.648], [10.707, 6.092, 10.352], [8.013, 6.334, 0.307], [3.174, 7.938, 6.427], [3.847, 8.224, 2.407], [9.371, 8.761, 1.568], [0.076, 2.659, 3.936], [7.664, 3.527, 7.417], [6.302, 6.233, 2.981], [5.399, 10.044, 8.753], [7.07, 8.528, 4.16], [10.8, 0.089, 8.497], [5.283, 4.497, 9.449], [5.335, 0.694, 0.631], [7.821, 0.196, 0.305], [3.605, 1.717, 3.7], [2.891, 10.651, 0.249], [2.102, 4.543, 10.254], [6.52, 10.683, 5.884], [1.004, 7.747, 1.802], [2.853, 6.77, 0.273], [9.777, 1.908, 6.641], [2.532, 2.384, 1.582], [6.241, 2.512, 4.775], [10.337, 10.636, 4.632], [4.212, 1.905, 6.235], [2.596, 5.96, 8.23], [8.888, 8.796, 9.66], [9.7, 7.894, 3.972], [1.763, 3.514, 7.411], [8.51, 2.95, 3.101], [0.083, 3.861, 1.348], [0.47, 5.669, 3.096], [8.531, 7.328, 6.179], [5.202, 6.035, 0.433], [2.946, 10.686, 7.711], [10.287, 0.139, 2.054], [5.109, 10.703, 2.947], [4.444, 4.686, 6.694], [7.803, 6.005, 8.608], [5.567, 2.092, 8.362], [10.02, 4.275, 7.452], [9.732, 4.668, 5.074], [10.266, 6.774, 8.002], [2.818, 8.829, 9.393], [10.691, 3.265, 9.455], [3.867, 10.044, 5.125]], "Ta": [[10.343, 10.781, 6.667], [3.866, 5.742, 9.738], [10.063, 4.315, 3.115], [7.226, 8.911, 5.96], [9.101, 6.982, 9.608], [4.137, 8.828, 7.949], [3.027, 3.481, 3.276], [2.691, 1.73, 7.331], [6.804, 4.863, 10.699], [9.029, 2.723, 8.535], [3.103, 8.598, 4.267], [6.664, 10.518, 1.743]], "Zr": [[2.43, 8.689, 0.73], [9.756, 10.264, 0.04], [0.733, 5.153, 8.558], [6.291, 0.755, 9.528], [10.66, 7.492, 5.88], [6.861, 4.204, 3.497], [8.017, 7.509, 2.645], [1.116, 5.787, 1.147], [4.458, 6.277, 2.339]]}}, "run_times": ["melt and quench on the learned potential PET-MAD-S 1.6 (with VASP's single points, to correct its pressure), 6 runs (99 atoms): 5,233 to 12,994 s each on 4 vCPUs (AMD EPYC, Intel Xeon).", "r²SCAN+rVV10 relaxation in VASP, 6 runs (99 atoms): 618 to 1,696 s each on 16 vCPUs (AMD EPYC).", "r²SCAN response to a field in VASP, 4 runs (99 atoms): 1,136 to 3,848 s each on 16 vCPUs (AMD EPYC, Intel Xeon).", "r²SCAN+rVV10 force constants in VASP, 4 runs (99 atoms): 610 to 996 s each on 16 vCPUs (AMD EPYC).", "r²SCAN+rVV10 elastic constants in VASP, 6 runs (99 atoms): 820 to 2,060 s each on 16 vCPUs (AMD EPYC, Intel Xeon).", "HSE06 levels in VASP, 4 runs (99 atoms): 171 to 573 s each on 16 vCPUs (AMD EPYC, Intel Xeon).", "r²SCAN optical spectrum in VASP, 4 runs (99 atoms): 752 to 1,386 s each on 16 vCPUs (AMD EPYC)."]}